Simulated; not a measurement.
{"formula": "ZnNi4O6", "space_group": "Cmcm", "property": "plasma frequency and Fermi velocity", "method": {"name": "r²SCAN+U (U = 2.4 eV on Ni)", "program": "The DFT code and BoltzTraP2 26.3.1", "known_error": "In our tests on 28 metals, its plasma frequencies missed the measured ones by 13% in the median and were mostly too high, most of all in the magnets Fe and FeSn, at 1.7 and 2.6 times the measured."}, "notes": ["BoltzTraP2 interpolated the bands from 486 irreducible k-points. The sums over the Fermi surface are at 300 K, without spin–orbit coupling. The plasma frequency is Drude's, unscreened. All electrons are taken to have one mean free path λ, which isn't calculated. Correlations that make electrons heavier are left out.", "These figures depend on the U, and this method can leave a real Mott insulator metallic.", "These are the figures of the magnetic order that is given, and can change much with that order.", "The remaining notes are on the crystal's structure and ground state.", "r²SCAN+U can choose the wrong magnetic order, or give one to a crystal that really has none."], "caution": "The crystal's structure or ground state is in some doubt; see the notes after the results.", "structure": {"cell": {"a": 2.87, "b": 9.626, "c": 14.773}, "sites": [["Zn", "4c", 0, 0.155, 0.25], ["Ni", "8f", 0, 0.0967, 0.6359], ["Ni", "8f", 0, 0.3638, 0.5445], ["O", "4a", 0, 0, 0], ["O", "4c", 0, 0.8007, 0.25], ["O", "8f", 0, 0.2771, 0.075], ["O", "8f", 0, 0.4536, 0.6596]], "relaxed_in": "r²SCAN+U (U = 2.4 eV on Ni)", "starting_structure": "a calculated one from the Materials Project"}, "values": {"plasma_frequency_eV": 1.3, "rms_fermi_velocity_1e5_m_per_s": 1.7, "resistivity_times_mean_free_path_1e-16_ohm_m2": 53.7, "lowest_plasma_frequency_eV": 0.89, "highest_plasma_frequency_eV": 1.8, "resistivity_times_mean_free_path_along_best_axis_1e-16_ohm_m2": 31.2, "resistivity_times_mean_free_path_along_worst_axis_1e-16_ohm_m2": 97.0, "spin_polarisation_of_current_percent": 100}, "ground_state": {"method": "r²SCAN+U", "program": "dft", "energy_above_hull_meV_per_atom": 92, "magnetic_order": "ferrimagnetic", "kind_of_order_is_decided_in_this_method": false}, "notes_on_the_results": {"notes": ["The plasma frequency is 1.80 eV along a, 1.03 along b and 0.89 along c, with a root mean square of 1.30.", "The resistivity times λ is 31.2 × 10⁻¹⁶ Ω m² along a, 73.8 along b and 97.0 along c, with a harmonic mean of 53.7.", "The mean plasma frequency is 1.30 eV for the majority spin and 0.03 eV for the minority spin, which add in squares. In these sums the two spins have 0.21 and 0.00 states per eV and atom. With one relaxation time, the current's spin polarisation is 100%, in favour of the majority spin.", "The remaining notes are on the crystal's structure and ground state.", "The magnetic order is undecided, since the lowest states are too close to rank with confidence.", "In its magnetic order, a distortion shifts atoms by up to 0.02 Å, which is averaged out in the structure that is given.", "The crystal comes out as a metal with its U, which suits insulators: a U favours moments, and an order of charges or orbitals that would open a gap can be missed."]}, "run_times": {"this_property": ["r²SCAN+U single point with band energies, 6 runs (22 atoms, 480 k-points, spin-polarised): from 56 s (bands at 90 k-points) to 2.3 min (bands at 320 k-points) on 16 vCPUs (AMD EPYC), summing to 10 min.", "BoltzTraP2, band interpolation and Boltzmann transport, 3 runs (22 atoms, 12 bands): from 6 s (90 irreducible k-points) to 9 s (486 irreducible k-points) on 4 vCPUs (AMD EPYC), summing to 21 s.", "Together these used 2.7 vCPU-hours."]}}